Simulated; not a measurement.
{"formula": "Cs2ThI2Br4", "space_group": "I4/mmm", "property": "relaxed structure and formation energy", "method": {"name": "r²SCAN+rVV10", "program": "our DFT code"}, "notes": ["A learned potential took the relaxation's first steps, and DFT finished it. No distortion of lower symmetry was looked for, except any that an order of spins or orbitals brings, so the crystal may be unstable against one.", "The values with spin–orbit coupling rest on a further run, with no atom moved. All the others leave it out. In our tests on ThN and ThTe, the coupling raised the formation energy by 0.01 eV per atom in our DFT code, but by 0.06 and 0.03 in VASP.", "The hull is built from a list of measured and predicted phases of these elements, in the same method. Most of those were relaxed by a learned potential and then loosely by DFT, which in a few left the potential's cell as it was.", "In our tests the cohesive energies of Th to Cm missed by up to 1 eV per atom.", "The formation energy is relative to bcc Cs, fcc Th, solid I₂ and solid Br₂.", "Our list of phases has no other structure of this formula, so none was compared.", "Thorium has no stable isotope, so this crystal is radioactive.", "The gap of a halide in r²SCAN+rVV10 is typically 25 to 35% too narrow, by our tests.", "With spin–orbit coupling a gap in r²SCAN+rVV10 is usually too narrow, so it needn't be nearer the real one than the gap without."], "values": {"formation_energy_eV_per_atom": -1.93, "energy_above_hull_meV_per_atom": 7, "cohesive_energy_eV_per_atom": 3.79, "band_gap_eV": 3.94, "gap_is_direct": true, "least_direct_gap_eV": 3.94, "density_g_per_cm3": 4.77, "volume_Å3_per_atom": 41.43, "magnetic_order": "none", "formation_energy_with_spin_orbit_eV_per_atom": -1.925, "band_gap_with_spin_orbit_eV": 3.68, "least_direct_gap_with_spin_orbit_eV": 3.68, "dimensions_of_bonding": 3, "is_polar": false, "nearest_neighbours_Å": {"Th–Br": 2.82, "Th–I": 3.07, "Cs–I": 4.01}, "neighbours": {"Cs": "4 I at 4.01 Å and 8 Br at 4.06 Å [CsI₄Br₈ cuboctahedron]", "Th": "4 Br at 2.82 Å and 2 I at 3.07 Å [ThBr₄I₂ octahedron]", "I": "1 Th at 3.07 Å and 4 Cs at 4.01 Å", "Br": "1 Th at 2.82 Å and 4 Cs at 4.06 Å"}, "lowest_mixture_of_other_formulas": [{"formula": "Cs2ThBr6", "space_group": "P-3m1", "share_of_atoms": 0.667, "formation_energy_eV_per_atom": -2.087, "structure_is_by_analogy": true}, {"formula": "Cs2ThI6", "space_group": "Fm-3m", "share_of_atoms": 0.333, "formation_energy_eV_per_atom": -1.638, "structure_is_from": "OQMD"}], "energy_above_that_mixture_meV_per_atom": 7}, "structure": {"cell": {"a": 8.015, "c": 11.608}, "sites": [["Cs", "4d", 0, 0.5, 0.25], ["Th", "2a", 0, 0, 0], ["I", "4e", 0, 0, 0.2648], ["Br", "8h", 0.2491, 0.2491, 0]], "relaxed_in": "r²SCAN+rVV10", "before_relaxation": {"source": "a calculated one from the Alexandria database", "space_group": "I4/mmm", "cell": {"a": 8.349, "c": 11.975}, "sites": [["Cs", "4d", 0, 0.5, 0.25], ["Th", "2a", 0, 0, 0], ["I", "4e", 0, 0, 0.2589], ["Br", "8h", 0.2404, 0.2404, 0]]}}, "notes_on_the_results": {"notes": ["No moments survive from a start with parallel spins.", "The band gap is direct, at Γ."], "on_the_method": {"known_error": "On compounds with a large volume per atom in our tests, it missed measured formation enthalpies by 0.06 eV per atom and volumes by 1.7% on average. Its competing phases and elements may have used any of our builds. Put on one zero, their energies agreed within 0.13 meV per atom in nine of ten, but about one magnetic run in fifty ended in another state."}}, "run_times": {"relaxation_and_ground_state": ["The learned potential PET-MAD, first guess at the structure, which DFT may not use (9 atoms): 9 s on 4 vCPUs (Intel Xeon).", "Our DFT code, r²SCAN+rVV10 single point, 2 runs (9 atoms): 15 s (16 k-points) and 25 s (3×3×3 k-mesh, spin-polarised) on 4 vCPUs (Intel Xeon).", "Our DFT code, r²SCAN+rVV10 relaxation (9 atoms, 3×3×3 k-mesh, 6 steps): 14 s on 4 vCPUs (AMD EPYC).", "Our DFT code, r²SCAN+rVV10 relaxation (9 atoms, 5×5×5 k-mesh, 2 steps): 6 s on 16 vCPUs (AMD EPYC).", "Our DFT code, r²SCAN+rVV10 single point with band energies, 2 runs (9 atoms, 3×3×3 k-mesh): 8 s (bands at 3 k-points) and 14 s (bands at 37 k-points) on 4 vCPUs (AMD EPYC).", "Our DFT code, r²SCAN+rVV10+SOC single point with band energies, 2 runs (9 atoms, 16 k-points): 7 s (bands at 11 k-points) and 8 s (with a search for the band edges over many further k-points) on 16 vCPUs (AMD EPYC).", "Together these used 11 vCPU-minutes."]}}